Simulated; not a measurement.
{"formula": "PaGeO4Br", "space_group": "C2/m", "property": "electric field gradients and quadrupole couplings", "method": {"name": "r²SCAN", "program": "dft", "known_error": "In our tests on 74 crystals, 83 quadrupole couplings of various elements lay typically 10% from the measured ones, and within 25% four times in five, though small ones can be far off."}, "notes": ["The gradients are for atoms at rest. Vzz is the tensor's principal value of largest size. A coupling is the size of eQVzz/h, for the isotope's tabulated quadrupole moment Q (Stone, IAEA, INDC(NDS)-0833, 2021). A site's number counts its element's sites in the structure's order. The gradients are calculated with harder PAW data than usual, which can change the gradients at elements other than Pa by about a tenth.", "Spin–orbit coupling is left out, which can move the gradients at and beside Pa. In our tests it moved some heavy elements' by next to nothing, and Bi's in Bi₂Se₃ by over half.", "The remaining notes are on the crystal's structure and ground state.", "Few compounds of Pa have been made, so a missing competing phase is likelier than usual.", "Where empty 5f levels set the gap, that in r²SCAN can be far narrower than a hybrid functional's, and we haven't tested it against measurement.", "With spin–orbit coupling a gap in r²SCAN is usually too narrow, so it needn't be nearer the real one than the gap without."], "caution": "Some of these results are doubtful; see the notes after them.", "structure": {"cell": {"a": 10.325, "b": 6.893, "c": 6.799, "beta": 106.71}, "sites": [["Pa", "4i", 0.249, 0, 0.1462], ["Ge", "4i", 0.365, 0, 0.731], ["O", "4i", 0.2957, 0, 0.4667], ["O", "4i", 0.46, 0, 0.2057], ["O", "8j", 0.1989, 0.3095, 0.1483], ["Br", "4i", 0.0137, 0, 0.7587]], "relaxed_in": "r²SCAN", "starting_structure": "a calculated one from the Alexandria database"}, "values": {"sites": {"Pa": {"Vzz_1e21_V_per_m2": -24.1, "asymmetry": 0.31, "Vzz_axis": "along b"}, "Ge": {"Vzz_1e21_V_per_m2": 5.64, "asymmetry": 0.06, "isotope": "73Ge", "quadrupole_coupling_size_MHz": 26.7, "highest_NQR_line_MHz": 4.45}, "O1": {"Vzz_1e21_V_per_m2": 9.31, "asymmetry": 0.2, "isotope": "17O", "quadrupole_coupling_size_MHz": 5.76, "highest_NQR_line_MHz": 1.72}, "O2": {"Vzz_1e21_V_per_m2": 9.94, "asymmetry": 0.08, "isotope": "17O", "quadrupole_coupling_size_MHz": 6.15, "highest_NQR_line_MHz": 1.84}, "O3": {"Vzz_1e21_V_per_m2": 8.09, "asymmetry": 0.49, "isotope": "17O", "quadrupole_coupling_size_MHz": 5.01, "highest_NQR_line_MHz": 1.44}, "Br": {"Vzz_1e21_V_per_m2": -12.9, "asymmetry": 0.96, "isotope": "79Br", "quadrupole_coupling_size_MHz": 96.2, "highest_NQR_line_MHz": 55.0}}}, "ground_state": {"method": "r²SCAN", "program": "dft", "energy_above_hull_meV_per_atom": 64, "magnetic_order": "none"}, "notes_on_the_results": {"notes": ["Where the asymmetry is near 1, Vzz's sign and axis say little."]}, "run_times": {"this_property": ["r²SCAN single point with electric field gradients (14 atoms, 180 k-points, 800 eV cutoff): 60 s on 16 vCPUs (Intel Xeon)."]}}